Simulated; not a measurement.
{"film": "Ru", "face": "Ru(0001)", "precursor": "RuOF4", "co_reactants": ["Al(CH3)3"], "about": "A calculated cycle of thermal atomic layer deposition (ALD), in growth on one face of the film itself, so it says nothing of nucleation on another material. Its values are calculated, and use a measurement only where they say so. The precursor and the process may never have been tried, and volatility wasn't calculated. * marks an adsorbed species, (g) a gas and (s) a solid. Formulas show which atoms are joined, and no multiple bonds.", "caveat": "In rev-vdW-DF2's tests of this slab with Cl, CO and an adatom, a finer k-mesh than the energies' moved an energy of adsorption by up to 0.01 eV (0.5%), a wider cell (where the site was the same) by 0.01 eV (0.6%), and more held layers by 0.07 eV (3.3%), where the percentages are of those energies' mean size.", "series": ["Thermal ALD on Ru(0001) with Al(CH3)3, in which the metal's precursor changes", "Thermal ALD on Ru(0001) from RuOF4, in which the co-reactant changes", "Thermal ALD from RuOF4 and Al(CH3)3, in which the film or its face changes"], "conditions": "RuOF4 at 10 Pa for 2 s, then Al(CH3)3 at 100 Pa for 10 s, each followed by 5 s in vacuum. Single Al(CH3)3 units are in equilibrium with larger molecules, which are taken to land as such units with no barrier.", "method": {"slab": "The slab was cut from the crystal at rev-vdW-DF2's lattice (a = 2.711, c = 4.276 Å), and is 6.4 Å thick, with its lowest 50% of atoms held.", "dft": "Plane-wave PAW DFT in our DFT code. Each adsorbed fragment and each step was calculated alone on a slab about 11 to 14 Å wide. Learned potentials proposed poses and paths, and rev-vdW-DF2 gave the structures and the adsorbates' harmonic vibrations. r²SCAN+rVV10, optB88-vdW and RPBE are single points on those. optB88-vdW is close kin to rev-vdW-DF2, so their agreement shows little. RPBE has no dispersion, and can leave a molecule unbound on those structures, which acts as a false barrier to its landing, so its kinetics means little for bulky precursors.", "network": "The steps were listed by rule: the loss of each ligand, the scissions of small fragments, chosen transfers of H and of ligands, and the ways to volatile products. A step outside that list may be faster. A metal complex or silane that any of our cycles doses is taken only in the pose in which it lands, even where a step makes it on the face. Some have a form that is lower by 0.2 to about 2 eV, so such a step can be far too slow. No step here joins C* to C2*, which can matter. The co-reactant by itself runs on all this cycle's steps, which depend on the precursor's ligands, so its own deposit, and whether growth counts as self-limited, can differ greatly between cycles on one face.", "rates": "Harmonic transition-state theory, on the adsorbates' own modes less a saddle's lowest, with those under 50 cm⁻¹ raised to that, and ideal gases with their full entropy. There's no tunnelling, and equivalent paths count once. Diffusion and a molecule's landing in its adsorbed state are assumed to have no barrier. An atom joins or leaves a solid, with no barrier, as a bare adatom. On a flat face a lone one usually lies well above the solid, so the last ligand may leave more easily at a real step or island. A metal atom can also do so with one of the face's O, as at a kink, and in a further run with one halogen. Either can give etching, which may or may not be real. Where DFT's layers of a compound film's own elements, or of Al or Zn, gather into islands, atoms also pass straight between those and the solids, which can speed etching as well as growth, though a step's values are a lone adatom's. Other atoms first have to leave theirs.", "simulation": "Our own mean-field rate equations, with 15 sites a nm² and nothing fitted to measurements, ran from the clean face for up to 100 cycles. Residues can go on building up for thousands, so even a growth that isn't marked as still changing may later fall, or stop. By-products never return, one with a metal, Si or B but no C or H leaves no faster than its vapour pressure in that functional allows (where it isn't also a reactant, and the calculated solids and 100 Pa of O2 can make it up; RPBE's is often many powers of ten above the others', and can give false etching), and the face keeps its structure. In a cycle, residues stay on top and block the face, and a solid that their chemical potentials favour is only noted. The precursor was also run by itself, on the steps that all its cycles on this face share, and once more with its metal's carbides, nitrides, oxides and phosphides free to grow and one atomic layer of the film within reach. Any carbon of its own can also become graphite, with no barrier, in a third such run, and in no other. In those three its own O, and its N except on a nitride, are crowded as its other fragments are. No other solid has a surface of its own, so the model can miss the growth of an oxide that ends a real window. The cycles ended sooner only where they repeated exactly, or were very slow to integrate. Any others are marked as still changing if their deposit varied by over 5% plus 0.005 atoms a nm² in the last 30, unless they swing. A swing's mean can depend on the time steps. Bare foreign adatoms that are under 1e-20 a site name no solid, unless the face also holds islands of them, or bare carbon chains. A gas whose solids weren't calculated is assumed to have another halide's vapour pressure: RuF3 takes RhF3's, RuF4 takes RhF4's, RuOF3 takes MoOF3's, RuOF2 takes MoOF2's and RuOF takes MoOF's. In rev-vdW-DF2 at 300 °C, 37 pairs of one metal's like chlorides, bromides and iodides, of which at least one was under 100 Pa, differed by a mean 0.8 powers of ten (6% of the free energy of vaporisation), and Mo's and Rh's fluorides by up to 4.", "crowding": "A fragment's binding weakens as in DFT's layers of it, or of one with the same two or more atoms other than H, and steeply beyond the densest, which a small cell can make too sharp for a large ligand. Any other, and NH3, is raised by the layer's spreading pressure times its van der Waals footprint, and if it's volatile by at most its binding. Any attraction in DFT's layers is left out, unless single atoms gather into islands. A gas with a calculated vapour pressure counts as volatile above 1e-4 Pa, a sharp switch that can itself start or stop the growth. Only this cycle's own layers lend their curves, so another cycle on this face may crowd the same fragment differently. A molecule that may lie on top of the layer takes almost no room, so one that evaporates slowly can pile up past a layer. A metal complex's saddle is raised as its reactants are, and any other by the mean of its two sides. There are no hydrogen bonds between unlike species, so NH3 and H2O are hindered too much. In 5678 of our rev-vdW-DF2 calculations of a fragment or a saddle in a layer of another, made after this rule was chosen, the mean rise was 0.52 eV, and 0.80 eV by this rule, whose mean error was 0.50 eV (77% of the rises' mean size). 40% of those layers were of O, CO, Cl or F, and 75% on pure metals. A full layer can jam, since a step's products need their whole size in it, which can give a false lack of growth. Growth can be very sensitive to those sizes: making one residue 7% smaller cut one cycle's a hundredfold, and giving fragments that differ only in H their own sizes, in place of one, moved some onsets by over 200 K, in several functionals alike. The model also assumes that H crowds only H, that bare metal atoms crowd only each other, that a co-reactant's own O, N, halogen, Si, B, Al or Zn species crowd only each other (but for O beside a halide or oxide precursor), and that all the rest crowd each other. In DFT's layers those groups do crowd each other. The assumption stands in for a real layer's defects and for reactions on top of it, so the groups' amounts can add up to more than a real face holds. One further run has a single group."}, "checks_against_measurements": ["This model missed our pass mark against published processes (70% of each outcome right, and temperatures within 50 K, better than guessing their median and 75% in order). So did an earlier version, whose cases guided its changes. It ran at its own doses, on flat faces, and is fitted to no case, but wasn't built blind to any. Growth counted, self-limited or not, at any temperature that the paper tried, unless one foreign solid stayed favoured. The figures are rev-vdW-DF2's. Its new cases are too few for a pass. Of 6 processes that grew the metal, it grew it in 3, but all of those are just old cases with one more dose. In 6 that grew an oxide or a nitride, it grew no metal, but nothing else either. For 7 precursors, its temperatures of decomposition were a mean 219 K from the published ones (42% of the absolute temperature; +162 K with its sign), or 120 K (23%; +40 K) if their carbon can become graphite, against 85 K for guessing their median. Many of the published ones are only upper bounds, and one is disputed. On the old cases, which are no test of the changes, it grew the metal in 19 of the 24 that did (RPBE in 4, and rev-vdW-DF2 in 2 if every adsorbate crowds every other), and wrongly in 3 of the 11 that didn't. It was off by 78 K (16%; +58 K) in 18 lowest reported temperatures of growth, against 47 K for guessing, and by 267 K (50%; +255 K) in 8 of decomposition, or 126 K (24%; +37 K) with graphite, against 86 K. Temperatures outside 50 to 650 °C count as those ends, and without graphite 9 of the 15 precursors didn't decompose below 650 °C. Most of the processes that grew the metal burn the ligands of Ru, Rh or Ir, and none confirms the model's growth from a chloride, or of a silicide or an aluminide.", "Against the tabulated enthalpies of 26 whole reactions of 12 precursors (halides, carbonyls and RuO₄), for each molecule of precursor, the mean absolute error was 1.57 eV (47% of the mean size) in rev-vdW-DF2, 1.59 (47%) in r²SCAN+rVV10, 1.94 (57%) in optB88-vdW and 1.76 (52%) in RPBE. Every one was too far uphill in every method, so the methods' spread doesn't show this error. VASP repeated three of them in all but RPBE, and was a further 0.05 to 0.36 eV uphill (2% to 13% of the error). In rev-vdW-DF2, 93 differences between them of over 0.3 eV (5.1 on average) were 15% off, and 95% had the right sign. So rev-vdW-DF2 missed our pass mark (0.5 eV and 15%). For 3 that burn two precursors' ligands, the mean absolute error was 5.53 eV (8.9% of the mean size) in rev-vdW-DF2, 4.46 (7.1%) in r²SCAN+rVV10, 5.67 (9.1%) in optB88-vdW and 4.88 (7.8%) in RPBE. So rev-vdW-DF2 missed our pass mark (the same).", "Against 15 barriers of small molecules on Ru, Rh, Ir and NiAl, derived from measurements (three are those of functionals that match molecular beams, one of them RPBE), the mean absolute error was 0.41 eV (46% of the mean size) in rev-vdW-DF2, 0.50 (55%) in r²SCAN+rVV10, 0.35 (39%) in optB88-vdW and 0.16 (18%) in RPBE. On average rev-vdW-DF2 put the 7 from the gas 0.56 eV (77%) too low, the 5 splittings on the surface 0.29 eV (31%) too low and the 3 recombinations 0.28 eV (22%) too high. In rev-vdW-DF2, 29 differences between them of over 0.2 eV (0.87 on average) were 58% off, and 86% had the right sign. So rev-vdW-DF2 missed our pass mark (0.2 eV and 25%, with differences under 50% off and 85% right in sign). RPBE met it. Trends between faces are barely tested. No measured case had a halogen, a precursor or a large ligand, or was on Mo or a silicide.", "Against 9 binding energies of H, O and small molecules on Ru, Rh and Ir, derived from measurements, the mean absolute error was 0.33 eV (29% of the mean size) in rev-vdW-DF2, 0.49 (43%) in r²SCAN+rVV10, 0.33 (29%) in optB88-vdW and 0.29 (25%) in RPBE. In rev-vdW-DF2, all of them were too strong. RPBE's error is mostly that of NH₃ and two alkanes, which it binds too weakly or not at all. In rev-vdW-DF2, 7 differences between them of over 0.2 eV (0.61 on average) were 25% off, and 100% had the right sign. So rev-vdW-DF2 missed our pass mark (0.2 eV and 25%, with differences under 50% off and 85% right in sign). Trends between faces are barely tested. No measured case had a halogen, a precursor or a large ligand, or was on Mo or a compound."], "this_network": {"fragments": 74, "steps": {"with a saddle": 121, "with no saddle on their lowest proposed path": 10, "with an estimated top": 4, "dropped, since a fragment of theirs falls apart by itself": 1, "left out for want of a value": 1}, "layers": 14, "left_out": ["RuOF4* + H* → RuOF3* + HF*"]}, "how_steps_are_given": "Each functional's list is the reaction energy and the barrier (electronic, in eV), and log10 of the rate constant per second at 200, 300 and 400 °C. All are for the bare face, and count from reactants that lie apart, so crowding changes them. A rate is the constant times each reactant's coverage, and a landing's is for one site at its dose's pressure. The bonds and the prefactor are rev-vdW-DF2's, and the prefactor goes with the electronic barrier at 300 °C. The lists of fastest steps rank only scissions, chosen transfers and desorption, and not additions or most other reverse steps, which may be faster.", "cycle": {"simulation": "rev-vdW-DF2's at 350 °C", "outcome": "growth; the co-reactant by itself, from the clean face, goes on depositing its own metal", "its last cycle's balance for each Ru atom, to two figures, without traces but with side reactions, which an endless supply of gas can make huge": "230 RuOF4(g) + 52 Al(CH3)3(g) → Ru(s) + 120 RuF4(g) + 120 RuOF3(g) + 52 AlF(g) + 30 CF2O(g) + 5.6 CO2(g) + 24 C2H2(g) + 72 CO(g) + 200 H2(g) + 2.2 H2O(g) + 5.9 HF(g)", "doubt": "On a real face they may stay, or react in another way.", "route": "One closed route along that cycle's net flows, for one unit of Ru. Others run beside it, so its net reaction needn't be the balance.", "net": {"reaction": "RuOF4(g) + 3 Al(CH3)3(g) → Ru(s) + 3 AlF(g) + 1/2 CF2O(g) + 4 C2H2(g) + 1/2 CO(g) + 19/2 H2(g)", "electronic energy, and free energy at 200, 300 and 400 °C with each gas at 1 bar, in eV": {"rev-vdW-DF2": [10.18, 0.5, -1.11, -2.75], "r²SCAN+rVV10": [12.63, 2.95, 1.33, -0.3], "optB88-vdW": [10.08, 0.4, -1.22, -2.85], "RPBE": [10.27, 0.59, -1.03, -2.66]}, "agreement": "The functionals disagree on the sign at 300 °C, where they differ by up to 2.55 eV, or 217% of its mean size.", "by_other_methods": {"about": "Enthalpy at 298 K, partly from measurement. The gases and the solid's free atoms are in each method, in Gaussians, with rev-vdW-DF2's vibrations. The atoms condense by their elements' measured enthalpies of sublimation (CRC Handbook, 2000), and a compound forms from its elements in rev-vdW-DF2. It has no spin–orbit coupling, whose lowering of a heavy atom would put deposition further downhill. No rate or simulation uses it. Against the tabulated enthalpies of 12 reductions of gaseous halides and oxides by H₂, the mean absolute error was 0.46 eV (20% of the mean size) in ωB97M-V, 0.55 (23%) in ωB97M(2) and 0.35 (15%) in CCSD(T). So ωB97M-V missed our pass mark (0.5 eV and 15%). On the 26 reactions by which the slabs' methods were checked, the mean absolute error was 0.72 eV (21% of the mean size) in ωB97M-V, 0.85 (25%) in ωB97M(2) and 0.32 (9.4%) in CCSD(T). On the 3 that burn ligands, the mean absolute error was 1.68 eV (2.7% of the mean size) in ωB97M-V, 1.68 (2.7%) in ωB97M(2) and 0.32 (2.1%) in CCSD(T) (on the 1 that gave a value). No scored case had Rh or Ir.", "enthalpy_at_25_°C_eV": {"CCSD(T)": 6.79, "ωB97M-V": 7.2, "ωB97M(2)": 7.88}}}, "doses": [{"dose": "RuOF4", "sum": "RuOF4(g) + 3 Al* + 1/2 C2* → Ru(s) + 3 AlF(g) + 1/2 CF2O(g) + 1/2 CO(g)", "steps": [{"step": "RuOF4(g) → RuOF4*", "rev-vdW-DF2": [-4.61, 0.0, 3.8, 3.7, 3.7], "r²SCAN+rVV10": [-5.4, 0.0, 3.8, 3.7, 3.7], "optB88-vdW": [-4.69, 0.0, 3.8, 3.7, 3.7], "RPBE": [-2.98, 0.0, 3.8, 3.7, 3.7]}, {"step": "RuOF4* + Al* → RuOF3* + AlF*", "note": "In DFT further bonds parted beyond its top.", "rev-vdW-DF2": [-2.05, 0.0, 13.0, 13.1, 13.1], "r²SCAN+rVV10": [-2.05, 0.0, 13.0, 13.1, 13.1], "optB88-vdW": [-2.09, 0.0, 13.0, 13.1, 13.1], "RPBE": [-2.48, 0.0, 13.0, 13.1, 13.1], "bonds_at_the_saddle": "Ru–F 2.01 Å, F–Al 2.58 Å", "log10_prefactor": 13.1}, {"step": "RuOF3* → RuOF2* + F*", "rev-vdW-DF2": [-0.27, 0.34, 9.0, 9.6, 10.0], "r²SCAN+rVV10": [-0.17, 0.49, 7.4, 8.3, 8.9], "optB88-vdW": [-0.21, 0.37, 8.7, 9.4, 9.8], "RPBE": [-0.17, 0.45, 7.8, 8.6, 9.2], "bonds_at_the_saddle": "Ru–F 2.12 Å", "log10_prefactor": 12.6}, {"step": "RuOF2* → RuOF* + F*", "rev-vdW-DF2": [-0.18, 0.21, 10.9, 11.3, 11.6], "r²SCAN+rVV10": [-0.16, 0.29, 10.1, 10.6, 11.0], "optB88-vdW": [-0.19, 0.21, 11.0, 11.4, 11.6], "RPBE": [-0.27, 0.13, 11.8, 12.0, 12.2], "bonds_at_the_saddle": "Ru–F 2.99 Å", "log10_prefactor": 13.2}, {"step": "RuOF* → RuO* + F*", "rev-vdW-DF2": [0.42, 0.83, 4.0, 5.5, 6.6], "r²SCAN+rVV10": [0.41, 0.77, 4.6, 6.0, 7.0], "optB88-vdW": [0.41, 0.82, 4.1, 5.6, 6.7], "RPBE": [0.38, 0.98, 2.4, 4.2, 5.5], "bonds_at_the_saddle": "Ru–F 3.05 Å", "log10_prefactor": 12.8}, {"step": "RuO* → Ru(s) + O*, as at a kink, with no saddle by assumption", "reaction_energy_eV": {"rev-vdW-DF2": -1.85, "r²SCAN+rVV10": -2.03, "optB88-vdW": -1.77, "RPBE": -1.39}}, {"step": "C2* + O* → CCO*", "times": "1/2", "rev-vdW-DF2": [0.15, 2.1, -9.1, -5.2, -2.5], "r²SCAN+rVV10": [0.38, 2.34, -11.6, -7.3, -4.2], "optB88-vdW": [0.06, 2.11, -9.2, -5.3, -2.5], "RPBE": [-0.3, 2.02, -8.3, -4.5, -1.9], "bonds_at_the_saddle": "C–O 1.78 Å", "log10_prefactor": 13.3}, {"step": "CCO* → CO* + C*", "times": "1/2", "rev-vdW-DF2": [-0.63, 0.38, 9.0, 9.6, 10.0], "r²SCAN+rVV10": [-0.81, 0.31, 9.7, 10.2, 10.6], "optB88-vdW": [-0.62, 0.43, 8.4, 9.2, 9.7], "RPBE": [-0.59, 0.44, 8.4, 9.1, 9.6], "bonds_at_the_saddle": "C–C 1.76 Å", "log10_prefactor": 13.0}, {"step": "CO* → CO(g)", "times": "1/2", "rev-vdW-DF2": [2.03, 2.03, -5.3, -1.7, 0.8], "r²SCAN+rVV10": [2.22, 2.22, -7.3, -3.4, -0.6], "optB88-vdW": [1.99, 1.99, -4.8, -1.3, 1.1], "RPBE": [1.65, 1.65, -1.2, 1.7, 3.7], "log10_prefactor": 16.2}, {"step": "Al* + F* → AlF*", "times": "2", "rev-vdW-DF2": [-1.63, 0.19, 10.8, 11.2, 11.4], "r²SCAN+rVV10": [-1.62, 0.33, 9.4, 10.0, 10.4], "optB88-vdW": [-1.65, 0.18, 11.0, 11.3, 11.6], "RPBE": [-1.92, 0.14, 11.4, 11.7, 11.9], "bonds_at_the_saddle": "Al–F 2.87 Å", "log10_prefactor": 12.9}, {"step": "AlF* → AlF(g)", "times": "3", "rev-vdW-DF2": [2.9, 2.9, -14.6, -9.4, -5.8], "r²SCAN+rVV10": [3.41, 3.41, -20.1, -13.9, -9.6], "optB88-vdW": [2.84, 2.84, -13.9, -8.8, -5.3], "RPBE": [2.54, 2.54, -10.8, -6.2, -3.0], "log10_prefactor": 16.1}, {"step": "C* + F* → CF*", "times": "1/2", "rev-vdW-DF2": [0.33, 1.3, -1.1, 1.3, 3.0], "r²SCAN+rVV10": [0.53, 1.49, -3.1, -0.3, 1.6], "optB88-vdW": [0.36, 1.32, -1.3, 1.2, 2.9], "RPBE": [0.17, 1.22, -0.2, 2.1, 3.7], "bonds_at_the_saddle": "C–F 1.80 Å", "log10_prefactor": 12.8}, {"step": "CF* + F* → CF2*", "times": "1/2", "rev-vdW-DF2": [1.3, 1.38, -2.1, 0.4, 2.3], "r²SCAN+rVV10": [1.41, 1.51, -3.5, -0.7, 1.3], "optB88-vdW": [1.3, 1.38, -2.1, 0.5, 2.3], "RPBE": [1.23, 1.34, -1.7, 0.8, 2.6], "bonds_at_the_saddle": "F–C 1.75 Å", "log10_prefactor": 12.6}, {"step": "CF2* + O* → CF2O*", "times": "1/2", "rev-vdW-DF2": [0.56, 1.29, -0.7, 1.7, 3.4], "r²SCAN+rVV10": [0.62, 1.42, -2.1, 0.6, 2.5], "optB88-vdW": [0.55, 1.27, -0.4, 1.9, 3.6], "RPBE": [0.44, 1.17, 0.6, 2.8, 4.4], "bonds_at_the_saddle": "O–C 2.00 Å", "log10_prefactor": 13.1}, {"step": "CF2O* → CF2O(g)", "times": "1/2", "rev-vdW-DF2": [0.88, 0.88, 8.1, 9.6, 10.7], "r²SCAN+rVV10": [1.12, 1.12, 5.5, 7.5, 8.9], "optB88-vdW": [0.91, 0.91, 7.7, 9.3, 10.4], "RPBE": [-0.01, 0.0, 13.0, 13.1, 13.1], "log10_prefactor": 17.3}]}, {"dose": "Al(CH3)3", "sum": "3 Al(CH3)3(g) → 3 Al* + 4 C2H2(g) + 19/2 H2(g) + 1/2 C2*", "steps": [{"step": "Al(CH3)3(g) → Al(CH3)3*", "times": "3", "rev-vdW-DF2": [-1.86, 0.0, 5.0, 4.9, 4.9], "r²SCAN+rVV10": [-2.34, 0.0, 5.0, 4.9, 4.9], "optB88-vdW": [-1.74, 0.0, 5.0, 4.9, 4.9], "RPBE": [-0.36, 0.0, 3.2, 2.6, 2.3]}, {"step": "Al(CH3)3* → Al(CH3)2* + CH3*", "times": "3", "note": "Its lowest proposed path had no saddle. Any further barrier is the height of a pose on that path over the lowest one. In DFT further bonds parted beyond its top.", "rev-vdW-DF2": [-0.64, 0.0, 13.0, 13.1, 13.1], "r²SCAN+rVV10": [-0.53, 0.0, 13.0, 13.1, 13.1], "optB88-vdW": [-0.56, 0.0, 13.0, 13.1, 13.1], "RPBE": [-0.73, 0.0, 13.0, 13.1, 13.1], "log10_prefactor": 13.1}, {"step": "Al(CH3)2* → Al(CH3)* + CH3*", "times": "3", "note": "Its lowest proposed path had no saddle. Any further barrier is the height of a pose on that path over the lowest one.", "rev-vdW-DF2": [-0.6, 0.0, 13.0, 13.1, 13.1], "r²SCAN+rVV10": [-0.62, 0.0, 13.0, 13.1, 13.1], "optB88-vdW": [-0.5, 0.0, 13.0, 13.1, 13.1], "RPBE": [-0.48, 0.0, 13.0, 13.1, 13.1], "log10_prefactor": 13.1}, {"step": "Al(CH3)* → Al* + CH3*", "times": "3", "rev-vdW-DF2": [0.19, 0.79, 3.5, 4.9, 5.9], "r²SCAN+rVV10": [0.16, 0.79, 3.6, 5.0, 5.9], "optB88-vdW": [0.33, 0.87, 2.7, 4.2, 5.3], "RPBE": [0.72, 1.21, -1.0, 1.2, 2.7], "bonds_at_the_saddle": "Al–C 2.50 Å", "log10_prefactor": 11.9}, {"step": "CH3* → CH2* + H*", "times": "9", "rev-vdW-DF2": [-0.19, 0.44, 9.4, 10.0, 10.5], "r²SCAN+rVV10": [-0.24, 0.43, 9.4, 10.0, 10.5], "optB88-vdW": [-0.13, 0.49, 8.8, 9.6, 10.1], "RPBE": [-0.12, 0.48, 8.9, 9.6, 10.1], "bonds_at_the_saddle": "C–H 1.59 Å", "log10_prefactor": 13.8}, {"step": "CH2* → CH* + H*", "times": "9", "rev-vdW-DF2": [-0.59, 0.07, 12.9, 12.9, 13.0], "r²SCAN+rVV10": [-0.65, 0.06, 13.0, 13.0, 13.0], "optB88-vdW": [-0.57, 0.08, 12.7, 12.8, 12.8], "RPBE": [-0.55, 0.07, 12.8, 12.9, 12.9], "bonds_at_the_saddle": "C–H 1.50 Å", "log10_prefactor": 13.5}, {"step": "2 CH* → C2H2*", "times": "9/2", "rev-vdW-DF2": [0.42, 1.22, -0.2, 2.1, 3.7], "r²SCAN+rVV10": [0.53, 1.34, -1.6, 1.0, 2.7], "optB88-vdW": [0.45, 1.23, -0.4, 2.0, 3.6], "RPBE": [0.38, 1.17, 0.3, 2.5, 4.1], "bonds_at_the_saddle": "C–C 2.09 Å", "log10_prefactor": 12.8}, {"step": "C2H2* → CHC* + H*", "times": "1/2", "rev-vdW-DF2": [-0.07, 0.68, 7.3, 8.3, 9.1], "r²SCAN+rVV10": [-0.15, 0.65, 7.6, 8.6, 9.4], "optB88-vdW": [-0.02, 0.73, 6.7, 7.9, 8.8], "RPBE": [-0.01, 0.74, 6.6, 7.8, 8.7], "bonds_at_the_saddle": "C–H 1.59 Å", "log10_prefactor": 14.3}, {"step": "C2H2* → C2H2(g)", "times": "4", "rev-vdW-DF2": [3.22, 3.22, -17.1, -11.2, -7.1], "r²SCAN+rVV10": [3.5, 3.5, -20.1, -13.7, -9.2], "optB88-vdW": [3.0, 3.0, -14.8, -9.3, -5.5], "RPBE": [2.42, 2.42, -8.7, -4.2, -1.1], "log10_prefactor": 17.1}, {"step": "CHC* → C2* + H*", "times": "1/2", "rev-vdW-DF2": [0.48, 1.31, 0.7, 2.9, 4.5], "r²SCAN+rVV10": [0.42, 1.31, 0.7, 2.9, 4.5], "optB88-vdW": [0.52, 1.35, 0.3, 2.6, 4.2], "RPBE": [0.55, 1.37, 0.0, 2.4, 4.0], "bonds_at_the_saddle": "C–H 1.60 Å", "log10_prefactor": 14.4}, {"step": "2 H* → H2*, with no saddle by assumption", "times": "19/2", "note": "Many starts of H2* fell apart as they relaxed on the learned potential PET-MAD, so the simulation lets it split and rejoin with no saddle, beside any path that has one. DFT didn't test that.", "reaction_energy_eV": {"rev-vdW-DF2": 0.71, "r²SCAN+rVV10": 0.77, "optB88-vdW": 0.67, "RPBE": 0.66}}, {"step": "H2* → H2(g)", "times": "19/2", "rev-vdW-DF2": [0.52, 0.52, 9.1, 9.9, 10.5], "r²SCAN+rVV10": [0.69, 0.69, 7.3, 8.5, 9.3], "optB88-vdW": [0.44, 0.44, 9.9, 10.6, 11.1], "RPBE": [0.28, 0.28, 11.6, 12.0, 12.3], "log10_prefactor": 14.5}]}]}, "competing_reactions": {"fastest_steps_of_each_reactant_and_ligand": {"RuOF4*": [{"step": "RuOF4* + Al* → RuOF3* + AlF*", "values": "as above"}, {"step": "RuOF4* + Al(CH3)2* → RuOF3* + AlF* + 2 CH3*", "note": "Its lowest proposed path had no saddle. Any further barrier is the height of a pose on that path over the lowest one. In DFT further bonds parted beyond its top. No minimum was found for Al(CH3)2F*, whose pieces stand for it.", "rev-vdW-DF2": [-2.46, 0.0, 13.0, 13.1, 13.1], "r²SCAN+rVV10": [-2.51, 0.0, 12.7, 12.7, 12.6], "optB88-vdW": [-2.26, 0.0, 13.0, 13.1, 13.1], "RPBE": [-2.24, 0.0, 12.6, 12.6, 12.6], "log10_prefactor": 13.1}, {"step": "RuOF4* + Al(CH3)3* → Al(CH3)3F* + RuOF3*", "note": "Its top isn't a converged saddle, but is held where a learned potential's was.", "rev-vdW-DF2": [-1.87, 0.0, 13.0, 13.1, 13.1], "r²SCAN+rVV10": [-1.84, 0.0, 13.0, 13.1, 13.1], "optB88-vdW": [-1.84, 0.0, 13.0, 13.1, 13.1], "RPBE": [-2.03, 0.0, 13.0, 13.1, 13.1], "log10_prefactor": 13.1}, {"step": "RuOF4* → RuOF4(g)", "rev-vdW-DF2": [4.61, 4.61, -31.1, -22.7, -16.8], "r²SCAN+rVV10": [5.4, 5.4, -39.6, -29.7, -22.7], "optB88-vdW": [4.69, 4.69, -32.0, -23.4, -17.4], "RPBE": [2.98, 2.98, -13.8, -8.4, -4.6], "log10_prefactor": 17.8}], "Al(CH3)3*": [{"step": "Al(CH3)3* → Al(CH3)2* + CH3*", "values": "as above"}, {"step": "RuOF4* + Al(CH3)3* → Al(CH3)3F* + RuOF3*", "values": "as above"}, {"step": "Al(CH3)3* → Al(CH3)3(g)", "rev-vdW-DF2": [1.86, 1.86, -1.2, 2.2, 4.5], "r²SCAN+rVV10": [2.34, 2.34, -6.3, -2.0, 1.0], "optB88-vdW": [1.74, 1.74, 0.1, 3.3, 5.5], "RPBE": [0.36, 0.36, 13.0, 13.1, 13.1], "log10_prefactor": 18.5}], "CH3*": [{"step": "CH3* → CH2* + H*", "values": "as above"}, {"step": "CH3* + O* → CH2* + OH*", "rev-vdW-DF2": [0.54, 1.5, -1.6, 1.0, 2.8], "r²SCAN+rVV10": [0.57, 1.58, -2.5, 0.2, 2.1], "optB88-vdW": [0.57, 1.56, -2.3, 0.4, 2.3], "RPBE": [0.55, 1.52, -1.9, 0.7, 2.6], "bonds_at_the_saddle": "C–H 1.53 Å, H–O 1.26 Å", "log10_prefactor": 14.1}, {"step": "CH3* → CH3(g)", "rev-vdW-DF2": [2.48, 2.48, -9.2, -4.7, -1.6], "r²SCAN+rVV10": [2.46, 2.46, -9.0, -4.5, -1.4], "optB88-vdW": [2.33, 2.33, -7.6, -3.4, -0.5], "RPBE": [1.78, 1.78, -1.7, 1.5, 3.7], "log10_prefactor": 17.1}]}, "the_precursor_alone": {"about": "One dose and purge of the precursor on the clean face at 400 °C, in rev-vdW-DF2's simulation.", "gases_given_off_less_taken_up_per_nm2": {"RuOF4(g)": -13, "RuF4(g)": 11, "RuOF3(g)": 1.0, "O2(g)": 0.063}, "left_on_each_nm2": {"O*": 12, "F*": 4.1}, "doubt": "For its gases to leave at 400 °C, the model's crowding has to weaken their binding: RuF4's by at least 1.4 eV and RuOF3's by at least 1.8 eV. On a real face they may stay, or react in another way.", "one_of_its_routes": "RuOF4(g) → RuF4(g) + O*", "steps": [{"step": "RuOF4(g) → RuOF4*", "values": "as above"}, {"step": "RuOF4* → RuF4* + O*", "rev-vdW-DF2": [-0.75, 0.06, 12.2, 12.3, 12.3], "r²SCAN+rVV10": [-0.9, 0.02, 12.5, 12.6, 12.6], "optB88-vdW": [-0.83, 0.05, 12.3, 12.4, 12.4], "RPBE": [-0.64, 0.04, 12.3, 12.4, 12.5], "bonds_at_the_saddle": "Ru–O 2.46 Å", "log10_prefactor": 12.8}, {"step": "RuF4* → RuF4(g)", "rev-vdW-DF2": [4.07, 4.07, -24.4, -17.0, -11.8], "r²SCAN+rVV10": [4.28, 4.28, -26.6, -18.8, -13.4], "optB88-vdW": [4.19, 4.19, -25.6, -18.0, -12.7], "RPBE": [2.42, 2.42, -6.8, -2.5, 0.6], "log10_prefactor": 18.8}]}, "by_thermodynamics": {"about": "Each reactant's most favourable overall reaction by itself or with the film, whatever its rate, among the calculated solids and this network's gases, by rev-vdW-DF2's free energy at 300 °C.", "RuOF4": {"reaction": "1/2 Ru(s) + RuOF4(g) → 1/2 RuO2(s) + RuF4(g)", "electronic energy, and free energy at 200, 300 and 400 °C with each gas at 1 bar, in eV": {"rev-vdW-DF2": [0.01, -0.09, -0.11, -0.13], "r²SCAN+rVV10": [-0.68, -0.78, -0.8, -0.82], "optB88-vdW": [-0.16, -0.26, -0.28, -0.3], "RPBE": [0.09, -0.01, -0.03, -0.05]}, "agreement": "The functionals agree on the sign at 300 °C, where they differ by up to 0.77 eV, or 252% of its mean size."}, "Al(CH3)3": {"reaction": "Ru(s) + Al(CH3)3(g) → RuAl(s) + 3/4 C(s) + 9/4 CH4(g)", "electronic energy, and free energy at 200, 300 and 400 °C with each gas at 1 bar, in eV": {"rev-vdW-DF2": [-2.53, -2.86, -2.93, -2.99], "r²SCAN+rVV10": [-2.71, -3.04, -3.11, -3.17], "optB88-vdW": [-2.4, -2.73, -2.8, -2.86], "RPBE": [-2.41, -2.74, -2.81, -2.88]}, "agreement": "The functionals agree on the sign at 300 °C, where they differ by up to 0.31 eV, or 11% of its mean size."}}, "decomposition_in_the_gas": {"method": "Single points in Gaussian bases in our DFT code, on PBE0-D3(BJ) structures, for the single steps that a search with the learned potential OrbMol-v2 found likeliest. Saddles have transition-state theory's rates, and bonds that break without one a ceiling, from rejoining at every collision. The rates are for 10 Pa of the vapour in 100 Pa of N2, and are forward ones alone, so less is lost where the products rejoin. Surfaces, chains and routes of several steps aren't counted, and can be far faster. Against 5 measured rates of silanes' and aluminium alkyls' eliminations at high pressure, the rates were off by a mean factor of 18.1 in ωB97M-V, 19.8 in PBE0-D3(BJ) and 86.0 in r²SCAN-D4. As free-energy barriers, in ωB97M-V, 8 differences between them of over 0.2 eV (0.68 on average) were 29% off, and 100% had the right sign. So ωB97M-V missed our pass mark (tenfold, with differences under 50% off and 85% right in sign). No transition metal's rate was checked, nor the slowing at low pressure. These rates aren't in the simulation.", "RuOF4": {"fastest_at_400_°C": "RuOF4 → RuOF3 + F", "log10 of a ceiling on the calculated channels' forward rate per second at 200, 300 and 400 °C": {"ωB97M-V": [-12.8, -8.1, -4.8], "PBE0-D3(BJ)": [-13.3, -8.5, -5.2], "r²SCAN-D4": [-17.9, -12.1, -8.2], "ωB97M(2)": [-15.1, -9.9, -6.4], "CCSD(T)": [-14.0, -9.0, -5.7]}}, "Al(CH3)3": {"fastest_at_400_°C": "Al(CH3)3 → Al(CH3)2 + CH3", "log10 of a ceiling on the calculated channels' forward rate per second at 200, 300 and 400 °C": {"ωB97M-V": [-21.6, -14.8, -9.9], "PBE0-D3(BJ)": [-18.9, -12.6, -8.1], "r²SCAN-D4": [-17.6, -11.4, -7.1], "ωB97M(2)": [-21.1, -14.3, -9.6], "CCSD(T)": [-20.3, -13.7, -9.0]}}}}, "simulated_growth": {"about": "Simulated every 25 °C. Growth is the metal's atoms a nm² in the last cycle, and counts from 0.15. It's unlimited, as in chemical vapour deposition, if it's over 30 or if a dose of the precursor by itself still deposits over a quarter as much after 200 to 1,900 s of it, on the shared steps, which lack any traps or routes that this cycle's add. That deposit may then still be changing, by tenfold or more. What one reactant deposits otherwise is named at about that share, and etching is a net loss of the metal. Such rates assume an endless supply of gas. Self-limited growth needn't be saturated, since the cycle may clear the residues that stop a reactant by itself. A window is where growth is self-limited, the metal's share of the deposit is within 9 at.% of the film's, the precursor doesn't go on depositing with its residues, and no foreign solid is named. One is named only if it's favoured at the end of every dose (in unlimited growth, of the precursor's), among the elements and the incomplete set of compounds, nearly all binary, that were calculated. The face also has to hold over one atom a nm² of each of its foreign elements, even if only in whole ligands, so a solid may be favoured within a window too. Of several, the one that gains most for each of its atoms is named, though another may be more stable. Where the cycles swing, and no solid passes that test in all of them, one that passes it in over half of them is named. All four functionals put every checked deposition from a halide, a carbonyl or RuO4 too far uphill, by about half of its enthalpy's mean size, so a lack of growth, or etching, may be false even where they agree.", "doubt": "That rate is an upper bound, and the pressure can be several powers of ten off, so any etching, onset or end of growth there is unsure. ", "rev-vdW-DF2": {"outcomes": {"50 to 200 °C": "no growth of Ru, with solid C favoured", "225 to 275 °C": "no growth of Ru, with solid Al2O3 favoured", "300 to 325 °C": "no growth of Ru, with solid Al2O3 favoured; the co-reactant by itself, from the clean face, goes on depositing its own metal", "350 °C": "growth; the co-reactant by itself, from the clean face, goes on depositing its own metal", "375 °C": "no growth of Ru, with solid Al2O3 favoured; the co-reactant by itself, from the clean face, goes on depositing its own metal", "400 °C": "no growth of Ru, with solid AlF3 favoured; the co-reactant by itself, from the clean face, goes on depositing its own metal", "425 °C": "growth, off the film's composition; the co-reactant by itself, from the clean face, goes on depositing its own metal", "450 to 650 °C": "the cycles deposit an excess of the co-reactant's metal, off the film's composition; the co-reactant by itself, from the clean face, goes on depositing its own metal"}, "°C": [100, 150, 200, 250, 300, 400], "Ru in a cycle": [0, 0, 0, 0, 0, 0], "Ru from the precursor alone": [0, 0, 0, 0, 0, 0, 0], "atoms from Al(CH3)3 alone, in one dose after a long exposure of the clean face": [0, 0, 0, 0.017, 0.25, 2.4]}, "r²SCAN+rVV10": {"outcomes": {"50 °C": "no growth of Ru, with solid Al2O3 favoured", "75 to 150 °C": "no growth of Ru, with solid C favoured", "175 to 200 °C": "no growth of Ru, with solid AlF3 favoured", "225 to 250 °C": "no growth of Ru, with solid C favoured", "275 °C": "no growth of Ru, with solid Al2O3 favoured", "300 °C": "no growth of Ru, with solid AlF3 favoured", "325 to 375 °C": "no growth of Ru, with solid AlF3 favoured; the co-reactant by itself, from the clean face, goes on depositing its own metal", "400 to 500 °C": "no growth of Ru, with solid Al2O3 favoured; the co-reactant by itself, from the clean face, goes on depositing its own metal", "525 °C": "the cycles deposit an excess of the co-reactant's metal, off the film's composition, with solid Ru2Al3 favoured; the co-reactant by itself, from the clean face, goes on depositing its own metal", "550 °C": "the cycles deposit an excess of the co-reactant's metal, off the film's composition, with solid RuAl favoured; the co-reactant by itself, from the clean face, goes on depositing its own metal", "575 to 650 °C": "the cycles deposit an excess of the co-reactant's metal, off the film's composition; the co-reactant by itself, from the clean face, goes on depositing its own metal"}, "°C": [100, 150, 200, 250, 300, 400], "Ru in a cycle": [0, 0, 0, 0, 0, 0, 0], "Ru from the precursor alone": [0, 0, 0, 0, 0, 0, 0], "atoms from Al(CH3)3 alone, in one dose after a long exposure of the clean face": [0, 0, 0, 0, 0.071, 0.71, 5.5], "at_400_°C_where_the_cycles_give_no_growth": {"left_on_each_nm2": {"O*": 15, "Al*": 12, "F*": 0.92}}}, "optB88-vdW": {"outcomes": {"50 to 125 °C": "no growth of Ru, with solid C favoured", "150 to 225 °C": "no growth of Ru, with solid AlF3 favoured", "250 to 275 °C": "no growth of Ru, with solid Al2O3 favoured", "300 °C": "no growth of Ru, with solid Al2O3 favoured; the co-reactant by itself, from the clean face, goes on depositing its own metal", "350 °C": "growth, with solid C favoured; the co-reactant by itself, from the clean face, goes on depositing its own metal", "375 to 450 °C": "no growth of Ru, with solid AlF3 favoured; the co-reactant by itself, from the clean face, goes on depositing its own metal", "475 to 650 °C": "the cycles deposit an excess of the co-reactant's metal, off the film's composition; the co-reactant by itself, from the clean face, goes on depositing its own metal"}, "°C": [100, 150, 200, 250, 300, 400], "Ru in a cycle": [0, 0, 0, 0, 0, 0], "Ru from the precursor alone": [0, 0, 0, 0, 0, 0, 0], "atoms from Al(CH3)3 alone, in one dose after a long exposure of the clean face": [0, 0, 0, 0.023, 0.29, 2.3, 13], "at_325_°C_where_the_cycles_give_no_growth": {"left_on_each_nm2": {"Al*": 14, "AlF*": 12, "C2*": 4.6, "CHC*": 1.3}, "most_limiting_step": "RuOF* → RuO* + F*, in the dose and purge of RuOF4. Its barrier on the bare face is 0.82 eV. Made ten times faster both ways, it raises the growth a few cycles later from 0.12 to 0.85, the most of 37 tried that pile up no residue. Over the last 20 of 200 more cycles the mean growth is 0.85 with that haste, and 0.12 without."}}, "RPBE": {"outcomes": {"50 to 125 °C": "no growth of Ru, with solid C favoured", "150 to 275 °C": "no growth of Ru, with solid AlF3 favoured", "300 °C": "self-limited growth, with solid C favoured", "325 to 425 °C": "self-limited growth", "450 °C": "etching; the co-reactant by itself, from the clean face, goes on depositing its own metal", "475 to 525 °C": "growth; the co-reactant by itself, from the clean face, goes on depositing its own metal", "575 to 650 °C": "etching; the co-reactant by itself, from the clean face, goes on depositing its own metal"}, "°C": [100, 150, 200, 250, 300, 400], "Ru in a cycle": [0, 0, 0, 0, 3.8, 9.3, 11], "Ru from the precursor alone": [0, 0, 0, 0, 0, -0.017, -1.6], "atoms from Al(CH3)3 alone, in one dose after a long exposure of the clean face": [0, 0, 0, 0, 0.01, 0.077, 0.43], "at_275_°C_where_the_cycles_give_no_growth": {"left_on_each_nm2": {"O*": 9.7, "F*": 3.9, "Al(CH3)3F*": 2.6}}}, "rev-vdW-DF2, if every adsorbate crowds every other": {"50 to 425 °C": "no growth of Ru, with solid RuO2 favoured", "450 to 575 °C": "no growth of Ru", "600 to 650 °C": "self-limited growth"}, "rev-vdW-DF2, if a metal atom can join or leave the film with one halogen, as at a kink": {"50 to 175 °C": "no growth of Ru, with solid C favoured", "200 to 250 °C": "no growth of Ru, with solid AlF3 favoured", "275 °C": "no growth of Ru, with solid Al2O3 favoured", "300 to 325 °C": "no growth of Ru, with solid Al2O3 favoured; the co-reactant by itself, from the clean face, goes on depositing its own metal", "350 °C": "growth; the co-reactant by itself, from the clean face, goes on depositing its own metal", "375 °C": "no growth of Ru, with solid Al2O3 favoured; the co-reactant by itself, from the clean face, goes on depositing its own metal", "400 °C": "no growth of Ru, with solid AlF3 favoured; the co-reactant by itself, from the clean face, goes on depositing its own metal", "425 °C": "growth, off the film's composition; the co-reactant by itself, from the clean face, goes on depositing its own metal", "450 to 550 °C": "the cycles deposit an excess of the co-reactant's metal, off the film's composition; the co-reactant by itself, from the clean face, goes on depositing its own metal", "575 to 650 °C": "etching; the co-reactant by itself, from the clean face, goes on depositing its own metal"}}, "one_simulated_cycle": {"about": "Only the largest amounts are given.", "doses": [{"dose": "RuOF4", "gases_given_off_less_taken_up": {"RuOF4(g)": -50, "RuF4(g)": 25, "RuOF3(g)": 25, "AlF(g)": 11, "CF2O(g)": 6.5, "CO(g)": 5.2, "HF(g)": 1.3}, "left_after_its_purge": {"O*": 13, "AlF*": 12, "Al*": 4.0}}, {"dose": "Al(CH3)3", "gases_given_off_less_taken_up": {"H2(g)": 44, "Al(CH3)3(g)": -11, "CO(g)": 10, "C2H2(g)": 4.8, "CO2(g)": 0.85, "H2O(g)": 0.48, "AlF(g)": 0.1}, "left_after_its_purge": {"Al*": 15, "AlF*": 12, "C2*": 5.0, "CHC*": 1.1, "CH*": 0.82, "Al(CH3)*": 0.083}}]}, "simulated_window_up_to_400_°C": {"rev-vdW-DF2": "none", "r²SCAN+rVV10": "none", "optB88-vdW": "none", "RPBE": "325 to 400 °C", "agreement": "The functionals disagree on whether there is one.", "rev-vdW-DF2, if every adsorbate crowds every other": "none", "rev-vdW-DF2, if the steps whose tops weren't found have no barrier": "none", "rev-vdW-DF2, if a metal atom can join or leave the film with one halogen, as at a kink": "none", "solids_within_a_cycle": "The model keeps such atoms on top, for another dose to remove, so a real film may be less pure, or that solid.", "self-limited growth, without the window's other conditions": {"rev-vdW-DF2": "none", "r²SCAN+rVV10": "none", "optB88-vdW": "none", "RPBE": "300 to 400 °C"}}}